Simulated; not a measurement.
{"formula": "TmCoGe", "space_group": "Pnma", "property": "Bader charges", "method": {"name": "r²SCAN, with Bader's analysis of the density", "program": "our DFT code", "known_error": "In our tests on ten compounds of lanthanides with 4f in the core, our DFT code's charge on the lanthanide was 0.03 to 0.08 e higher than VASP's, and no other element's differed by more."}, "notes": ["A Bader charge is not an oxidation state: in a salt it's usually smaller, and in an alloy it also counts how the atoms share the space.", "Our own script averages the atoms' charges, and gives any maximum of the density on a bond between two like atoms of a non-metal or metalloid to those atoms.", "Electrons between the atoms, as in an electride, count as an atom's unless the density has a maximum there.", "The remaining notes are on the crystal's structure and ground state.", "Tm is calculated as trivalent, with its 4f electrons held in the core, so their moment and levels are left out. Its PAW file is pslibrary's, regenerated with an added f projector that was set by agreement with VASP.", "r²SCAN can give a metal moments that are too large, or that the real one lacks, and can choose the wrong order."], "caution": "The crystal's structure or ground state is in some doubt; see the notes after the results.", "structure": {"cell": {"a": 6.828, "b": 4.19, "c": 7.123}, "sites": [["Tm", "4c", 0.013, 0.25, 0.2025], ["Co", "4c", 0.3447, 0.25, 0.9374], ["Ge", "4c", 0.2063, 0.25, 0.6029]], "relaxed_in": "r²SCAN", "starting_structure": "a calculated one from the Materials Project"}, "values": {"mean_charges_e": {"Tm": 1.54, "Co": -0.53, "Ge": -1.01}, "mean_basin_volumes_Å3": {"Tm": 15.0, "Co": 15.4, "Ge": 20.5}}, "ground_state": {"method": "r²SCAN", "program": "our DFT code", "energy_above_hull_meV_per_atom": 0, "magnetic_order_without_4f_moments": "antiferromagnetic"}, "notes_on_the_results": {"notes": ["The remaining notes are on the crystal's structure and ground state.", "In its magnetic order, a distortion strains the crystal by up to 0.4% and shifts atoms by up to 0.01 Å, which is averaged out in the structure that is given."]}, "run_times": {"this_property": ["Our DFT code, r²SCAN single point with Bader charges (24 atoms, 256 k-points, spin-polarised): 2.5 min on 16 vCPUs (AMD EPYC)."]}}